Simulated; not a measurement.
{"formula": "As2O3", "space_group": "P2_1/c", "property": "refractive index and optical absorption", "method": {"name": "r²SCAN+rVV10 by independent particles, moved to HSE06's gap, without excitons, local fields, phonons or spin–orbit coupling", "program": "dft", "known_error": "In our tests on 54 crystals with direct gaps over 1.2 eV, it missed the refractive index measured below the gap by 3% on average, while Abbe numbers were about a quarter too high, and absorption near the edge was often only half the measured."}, "notes": ["Local fields would lower the index and the absorption most for light polarised perpendicular to its layers. In our tests on four layered semiconductors, that index less the one within the layers was 0.2 to 0.6 too high, so a large birefringence may be half the real one, and a small one many times too small or of the wrong sign.", "Coordinates of k are in the reciprocal axes of the conventional cell.", "The remaining notes are on the crystal's structure and ground state.", "The gap in r²SCAN+rVV10 is typically 20 to 30% too narrow, by our tests."], "structure": {"cell": {"a": 4.525, "b": 12.844, "c": 6.68, "beta": 127.92}, "sites": [["As", "4e", 0.1551, 0.1481, 0.1493], ["As", "4e", 0.2852, 0.099, 0.7413], ["O", "4e", -0.0006, 0.5997, 0.6564], ["O", "4e", 0.1408, 0.2176, 0.5678], ["O", "4e", 0.3129, 0.6399, 0.4491]], "relaxed_in": "r²SCAN+rVV10", "starting_structure": "a measured one from the Crystallography Open Database"}, "values": {"refractive_index_at_long_wavelengths": 1.96, "electronic_permittivity": 3.83, "refractive_index_at_589_nm": 2.0, "refractive_index_at_589_nm_by_polarisation": {"at 54° from c": 1.97, "along b": 2.0, "at 16° from a": 2.04}, "birefringence_at_long_wavelengths": 0.061, "birefringence_at_589_nm": 0.067, "abbe_number": 29, "onset_of_direct_absorption_at_1_per_μm_eV": 5.28, "onset_above_band_gap_eV": 0.26, "onset_of_direct_absorption_at_10_per_μm_eV": 5.41, "direct_absorption_at_589_nm_per_μm": 0, "efficiency_of_an_ideal_solar_cell_0.5_μm_thick_by_direct_absorption_percent": 0.0}, "measured": ["Measured: refractive index 1.92 (claudetite).", "Measured: size of the birefringence 0.14 (claudetite, greatest minus least index)."], "ground_state": {"method": "r²SCAN+rVV10", "program": "dft", "energy_above_hull_meV_per_atom": 0, "magnetic_order": "none"}, "notes_on_the_results": {"notes": ["Every transition is moved up by 0.87 eV, which makes the least direct gap 5.23 eV, as in HSE06. The band gap in HSE06 is 5.02 eV, and without phonons nothing is absorbed between the two.", "The transition across r²SCAN+rVV10's least direct gap, at a point near k = (0.32, 0, −0.6), is weak: its Kane energy 2|p|²/m is 0.36 eV, as a mean over polarisations. The first transition at that point whose mean Kane energy is 1 eV or more lies 0.15 eV higher.", "Some polarisation reaches 1 per μm at 5.23 eV, and at 5.37 eV all of them do, a spread of 0.14 eV. The first polarisation lies at 11° from c and the last nearly perpendicular to the bc plane, 87° apart.", "Up to 12 eV, the mean ε₂, smoothed, has peaks of 4.7 at 6.2 eV and 4.9 at 7.1 eV.", "The onsets share the error of HSE06's gap. In our tests on crystals other than halides to which it gave 4 to 6 eV, HSE06 missed 14 measured band gaps by 0.4 eV on average, nearly always too narrow, and 28 edges of absorption by as much, either way."]}, "run_times": {"this_property": ["HSE06 single point with band energies (20 atoms, 16 k-points, bands at 9 k-points): 31 s on 16 vCPUs (AMD EPYC).", "r²SCAN+rVV10 single point with independent-particle optics, 2 runs (20 atoms, 60 k-points): 15 s (1 k-point for the optics, 37 empty bands) and 4.1 min (64 empty bands) on 16 vCPUs (AMD EPYC).", "Together these used 78 vCPU-minutes."]}}